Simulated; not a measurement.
{"formula": "BaAuZn2Ge", "space_group": "I4mm", "property": "phonon-limited electrical resistivity", "method": {"name": "Harmonic phonons and their coupling to the electrons by linear response in r²SCAN, without spin–orbit coupling, and then the Boltzmann equation, whose result our own script scales to the converged plasma energy", "program": "dft", "known_error": "In our tests it gave 0.35 to 1.6 times the measured resistivities of 37 compounds, and typically 0.85 times."}, "notes": ["The mesh of phonons stands for a supercell 13 Å wide. The electrons' smearing of 0.4 eV, with which the phonons were calculated, can hide a weak charge-density wave. For the sums over the Fermi surface, the phonons and their coupling were interpolated onto a much denser mesh.", "The resistivity that is given without an axis is the inverse of the conductivity's mean over directions, the mean free path is a mean too, and the plasma energy a root mean square.", "Spin–orbit coupling is left out, which may matter with Au.", "In our tests on 20 superconductors, λ in r²SCAN was typically 1.5 times the value inferred from experiment."], "caution": "Some of these results are doubtful; see the notes after them.", "structure": {"cell": {"a": 4.441, "c": 11.172}, "sites": [["Ba", "2a", 0, 0, 0], ["Au", "2a", 0, 0, 0.375], ["Zn", "4b", 0, 0.5, 0.2447], ["Ge", "2a", 0, 0, 0.6216]], "relaxed_in": "r²SCAN", "starting_structure": "a calculated one from the Open Quantum Materials Database"}, "values": {"resistivity_300K_microohm_cm": 23, "resistivity_by_axis_300K_microohm_cm": {"a": 26, "c": 20}, "resistivity_rise_300K_percent_per_K": 0.34, "resistivity_77K_microohm_cm": 4.9, "resistivity_of_8nm_wire_along_best_of_three_axes_300K_microohm_cm": 33, "current_weighted_mean_free_path_300K_nm": 8.0, "drude_lifetime_300K_fs": 8.8, "electronic_thermal_conductivity_by_wiedemann_franz_300K_W_per_m_K": 31, "plasma_energy_eV": 4.9, "plasma_energy_by_axis_eV": {"a": 4.7, "c": 5.2}, "root_mean_square_fermi_speed_1e6_m_per_s": 0.78, "states_of_both_spins_at_fermi_level_per_eV_per_atom": 0.33, "electron_phonon_coupling_lambda": 0.47, "transport_electron_phonon_coupling": 0.47, "phonon_energy_below_which_half_of_the_transport_coupling_lies_meV": 8.5, "phonon_energy_below_which_half_of_the_resistivity_at_77K_lies_meV": 7.3}, "ground_state": {"method": "r²SCAN", "program": "dft", "energy_above_hull_meV_per_atom": 6, "magnetic_order": "none"}, "notes_on_the_results": {"notes": ["In μΩ cm, the resistivity is 1207 times the transport coupling, λ_tr, over the square of the plasma energy in eV, times 0.98 for how fully 300 K excites the phonons, and times 0.99 for the rest: the current favours the states that scatter least, and the bands change within kT of the Fermi level. The rise with temperature and the value at 77 K are by Ziman's formula, which at 77 K lay 10 to 80% above the full Boltzmann equation in our tests.", "The wire is a square one along c, the best of three directions at right angles, whose walls scatter every electron diffusely. Wires in other directions may differ: in our two tests on cubic metals, they gave up to 7% more in NiAl, and about twice as much in ReO₃.", "The mean free path isn't scaled to the converged plasma energy, and its convergence with the mesh for the Fermi surface wasn't checked. With an eighth of the points on the mesh for the Fermi surface, the resistivity comes out within 1%, and the wire's differs by under 1%. The full mesh's density of states is within 3% of the converged one. The phonons' own mesh wasn't refined. At q = (0.5, 0, 0.5) in the reciprocal axes of the cell that is given, where a distortion would double the primitive cell, the phonons are merely interpolated, so an instability there could be missed."]}, "run_times": {"this_property": ["r²SCAN single point, 2 runs (5 atoms): 3 s (75 k-points) and 7 s (864 k-points) on 4 vCPUs.", "r²SCAN relaxation, 2 runs (5 atoms, 5 steps): 16 s (400 k-points) and 32 s (864 k-points) on 4 vCPUs (Intel Xeon).", "r²SCAN DFPT electron–phonon coupling with its ground state, Boltzmann resistivity and Eliashberg equations (5 atoms, 432 k-points, 16-point q-mesh, 8,192-point fine k- and q-mesh): 30 min on 60 vCPUs (Intel Xeon).", "Together these used 30 vCPU-hours."]}}